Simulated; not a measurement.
{"formula": "Cs2RbBi2Br9", "space_group": "P321", "property": "orbital make-up of the electronic states", "method": {"name": "r²SCAN+rVV10, with Löwdin's projections of the states", "program": "our DFT code", "known_error": "In our tests on 61 crystals, our DFT code and VASP agreed within 0.05 eV on a centre and 1 point on a share nine times in ten, but another choice of orbitals often changes a share by 10 to 60% of itself, and typically moves a centre by 0.1 eV, or by 0.3 for an early metal's d and 0.7 for a metal's p."}, "notes": ["Our DFT code projects the states on free atoms' orbitals, made orthogonal by Löwdin's method, and our own script averages over energy, so counts and shares are approximate.", "A shell's centre is the mean energy of the middle 80% of its filled states, over all its element's atoms, and its marks are the means around their 10% and 90% points. Its count includes its share of the bonds, so a formally empty shell has one too.", "Energies are from the valence-band top, and states are counted down to −17 eV. A shell may have gaps between its marks, so its centre is a mean and needn't be a level. Weight in a distant band can pull a mark far out, and the centre too.", "The shares of the highest filled and the lowest empty state are means over any states that are degenerate with them. Those within 0.3 eV can differ, since a flatter band nearby can outweigh that state.", "The rest of the states lies in shells that aren't named, such as most elements' outer s, or in no orbital, as between the atoms. Most metals' empty p shells aren't projected on, so their neighbours' counts and shares take in part of that weight.", "The empty d shell of Cs isn't projected on, so the other atoms' shares take in part of that weight.", "These states are calculated without spin–orbit coupling, which would split Bi 6p, Br 4p, Cs 5p and Rb 4p.", "The remaining notes are on the crystal's structure and ground state.", "Without spin–orbit coupling, the gap in r²SCAN+rVV10 of a compound of Pb, Bi or Po can be far wider than the real one, as it is in PbTe and Bi₂Te₃.", "With spin–orbit coupling a gap in r²SCAN+rVV10 is usually too narrow, so it needn't be nearer the real one than the gap without."], "values": {"filled_shells": {"Cs 5p": {"electrons_per_atom": 6.0, "centre_eV": -7.06, "lower_mark_eV": -7.1, "upper_mark_eV": -7.0}, "Rb 4p": {"electrons_per_atom": 6.0, "centre_eV": -9.92, "lower_mark_eV": -9.9, "upper_mark_eV": -9.9}, "Bi 6s": {"electrons_per_atom": 2.0, "centre_eV": -9.46, "lower_mark_eV": -13.3, "upper_mark_eV": -2.5}, "Bi 6p": {"electrons_per_atom": 2.1, "centre_eV": null, "lower_mark_eV": null, "upper_mark_eV": -2.2}, "Br 4p": {"electrons_per_atom": 5.5, "centre_eV": -1.56, "lower_mark_eV": -3.2, "upper_mark_eV": -0.7}}, "shares_within_0.3_eV_of_the_valence_band_top_percent": {"Br 4p": 83, "Bi 6s": 14, "Bi 6p": 2, "the rest": 1}, "shares_within_0.3_eV_of_the_conduction_band_bottom_percent": {"Bi 6p": 65, "Br 4p": 24, "Bi 6s": 1, "the rest": 10}, "shares_of_the_highest_filled_state_percent": {"Br 4p": 83, "Bi 6s": 16, "the rest": 1}, "shares_of_the_lowest_empty_state_percent": {"Bi 6p": 66, "Br 4p": 22, "Bi 6s": 1, "the rest": 11}}, "structure": {"cell": {"a": 7.875, "c": 9.788}, "sites": [["Cs", "2d", "1/3", "2/3", 0.3369], ["Rb", "1a", 0, 0, 0], ["Bi", "2d", "1/3", "2/3", 0.8087], ["Br", "3e", 0.4526, 0, 0], ["Br", "6g", 0.1495, 0.8225, 0.6612]], "relaxed_in": "r²SCAN+rVV10", "starting_structure": "a calculated one, made by putting other elements into a structure from the Materials Project or the Crystallography Open Database and relaxing it with the learned potential PET-OMat"}, "ground_state": {"method": "r²SCAN+rVV10", "program": "our DFT code", "energy_above_hull_meV_per_atom": 10, "magnetic_order": "none"}, "notes_on_the_results": {"notes": ["Part of Bi 6p lies far down, among the s bands, which pull its lower mark down to −13.3 eV, and can pull its centre too, which comes out at −4.21 eV, so neither is given as a value.", "The highest energy at which Cs 5p holds most of the states is −7.00 eV, and the next band begins 3.00 eV above that. The highest energy at which Rb 4p holds most of the states is −9.90 eV, with no empty range between that and the next filled states."]}, "run_times": {"this_property": ["Our DFT code, r²SCAN+rVV10 single point with density of states (14 atoms, 48 k-points, 384-point k-mesh for the density of states): 74 s on 16 vCPUs (Intel Xeon)."]}}